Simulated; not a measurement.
{"formula": "C6H4N4O3Zn", "space_group": "P2_1/c", "property": "effective masses", "method": {"name": "r²SCAN+rVV10 without spin–orbit coupling or phonons, as the bare bands' conductivity masses, averaged over each edge's carriers at 300 K", "program": "The DFT code and BoltzTraP2 26.3.1"}, "notes": ["The layers lie in the bc plane.", "A carrier's mass is the harmonic mean over directions.", "The distance to the next band is the least at one k-point, among the states within 0.1 eV of the edge.", "Values are capped at 50 mₑ. A heavier mass is only rough, and the interpolation's noise can make it far too light.", "Coordinates of k are in the reciprocal axes of the conventional cell.", "The remaining notes are on the crystal's structure and ground state.", "r²SCAN makes azides too stable beside N₂. So an azide can seem stable though the real one would release energy by giving off N₂.", "The gap in r²SCAN+rVV10 is typically 20 to 30% too narrow, by our tests."], "caution": "Some of these results are doubtful; see the notes after them.", "values": {"electron_mass_mₑ": 6.8, "electron_masses_by_direction_mₑ": {"along a": 3.1, "along b": 8.6, "normal to the ab plane": "over 50"}, "electron_mass_within_layers_mₑ": 16, "electron_density_of_states_mass_mₑ": 9.8, "effective_density_of_conduction_states_at_300_K_per_cm3": 7.7e+20, "conduction_bottom_at": "zone-boundary point k = (0, 0.5, 0)", "distance_to_the_next_conduction_band_eV": 0.0, "hole_mass_mₑ": 12, "hole_masses_by_direction_mₑ": {"at 13° from a": 8.2, "at 13° from the normal to the ab plane": 15, "along b": 16}, "hole_mass_within_layers_mₑ": 14, "hole_density_of_states_mass_mₑ": 13, "effective_density_of_valence_states_at_300_K_per_cm3": 1.2e+21, "valence_top_at": "near k = (0.4, 0, 0.27)", "distance_to_the_next_valence_band_eV": 0.0}, "structure": {"cell": {"a": 8.023, "b": 6.039, "c": 15.501, "beta": 99.05}, "sites": [["Zn", "4e", 0.0827, 0.0982, 0.2287], ["C", "4e", 0.1175, 0.6396, 0.9123], ["C", "4e", 0.1983, 0.7058, 0.5627], ["C", "4e", 0.2103, 0.6235, 0.0042], ["C", "4e", 0.3161, 0.0552, 0.5295], ["C", "4e", 0.397, 0.6174, 0.1684], ["C", "4e", 0.41, 0.0563, 0.6126], ["O", "4e", 0.0068, 0.7109, 0.3964], ["O", "4e", 0.1616, 0.5051, 0.8585], ["O", "4e", 0.2884, 0.5469, 0.699], ["N", "4e", 0.1285, 0.0899, 0.7757], ["N", "4e", 0.2472, 0.0575, 0.8327], ["N", "4e", 0.291, 0.7124, 0.6431], ["N", "4e", 0.3609, 0.022, 0.8852], ["H", "4e", 0.1207, 0.56, 0.5482], ["H", "4e", 0.3265, 0.1884, 0.484], ["H", "4e", 0.4689, 0.63, 0.2333], ["H", "4e", 0.4964, 0.1898, 0.634]], "relaxed_in": "r²SCAN+rVV10", "starting_structure": "a measured one from the Crystallography Open Database"}, "ground_state": {"method": "r²SCAN+rVV10", "program": "dft", "energy_above_hull_meV_per_atom": 365, "magnetic_order": "none"}, "notes_on_the_results": {"notes": ["Electrons, whose edge lies at the zone-boundary point k = (0, 0.5, 0): 3.09 mₑ along a, 8.63 along b and 210 normal to the ab plane, with a harmonic mean of 6.76. Within the layers the mass runs from 8.63 mₑ along b to 82 along c, with a harmonic mean of 15.6, or 14.7 with the heavier counted as 50. Their density-of-states mass, with all bands and valleys, is 9.80 mₑ. Two bands meet at the edge, to within 5 meV."], "on_the_method": {"known_error": "We have no test on bands as narrow as its electrons' and holes', whose masses depend strongly on the functional, and whose real carriers often hop as small polarons."}}, "run_times": {"this_property": ["r²SCAN+rVV10 single point with band energies, 6 runs (72 atoms, 12 k-points): from 10 s (bands at 2 k-points) to 1.8 min (bands at 320 k-points) on 16 vCPUs (AMD EPYC), summing to 5.0 min.", "BoltzTraP2, band interpolation and Boltzmann transport (72 atoms, 16 bands, 330 irreducible k-points): 5 s on 4 vCPUs (Intel Xeon).", "Together these used 80 vCPU-minutes."]}}